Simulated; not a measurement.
{"material": "amorphous Si₇₇Al₂₃ oxide", "family": "silicate glasses and oxynitrides", "design": {"base": "Si", "second": "Al", "second_percent": 23, "third": null, "third_percent": 0, "fourth": null, "fourth_percent": 0, "nitrogen": 0}, "nominal_atomic_percent": {"Al": 7.97, "O": 65.34, "Si": 26.69}, "method": "One cell of this glass, which learned potentials quenched from the melt and DFT then relaxed. One cell's values scatter about the glass's. Springs kept the hot anions from pairing. So fast a quench leaves more disorder than a real glass has, and the composition may really crystallise or unmix. VASP then calculated the cells in r²SCAN+rVV10 at one k-point, without spin. A cell counts as relaxed if no force is over 0.15 eV/Å. A learned potential proposes how the ions follow a strain or a field, and directions in which it slides are pinned. That can leave one cell's modulus a fifth too high. The moduli are Voigt's averages, an upper bound. Neighbours are counted within 1.32 times the cation's usual distance to its three nearest anions, and their means are over the cations. The mean bond length averages each kind of bond's median. The formation energy is from the elements' crystals and molecules, whose runs had their own cutoff and k-meshes, with no correction. The electrons' responses are plain r²SCAN's. The spectrum is of independent electrons on a finer mesh, with the empty bands raised by HSE06's shift. Tauc's line is fitted where α is 30,000 to 200,000 per cm, and no gap is given where it ends well below the cells' lowest transitions. The index is at 633 nm, from ε∞ in a finite field, with that spectrum's dispersion.", "check_against_measurements": {"summary": "Against measurements on dense films and bulk glasses of oxides and oxynitrides, this method's mean error, and its root-mean-square error in a change, were: density 1% low and 5% (45 cases); Young's modulus 18% low and 21% (29 cases); index 1% high and 3% (34 cases); dielectric constant κ 3% low and 37% (76 cases); Tauc gap 13% low and 23% (31 cases, and 1 with no value). Over amorphous materials of all sorts, they were 1% high and 2% for 50 bond lengths, and 1% high and 13% for 53 coordination numbers. No formation energy or thermal conductivity was compared.", "properties": {"density": {"bar": "met", "least_change_taken_as_resolved": "12%"}, "Young's modulus": {"bar": "missed, with an error in a change of 21% (23% among films), against a bar of 11% and 64% for predicting no change", "least_change_taken_as_resolved": "26%"}, "refractive index": {"bar": "missed, with an error in a change of 4.1% among films, against a bar of 3.5% and 19% for predicting no change", "least_change_taken_as_resolved": "7%"}, "dielectric constant κ": {"bar": "missed, with an error in a change of 37% (45% among films), against a bar of 15% and 90% for predicting no change", "least_change_taken_as_resolved": "57%"}, "Tauc gap": {"bar": "missed, with an error in a change of 23%, against a bar of 9% and 39% for predicting no change", "least_change_taken_as_resolved": "26%"}, "mean bond length": {"bar": "missed, with an error in a change of 2.7% among films, against a bar of 2% and 22% for predicting no change", "least_change_taken_as_resolved": "4%"}, "mean coordination number": {"bar": "missed, with an error in a change of 13% (15% among films), against a bar of 10% and 69% for predicting no change", "least_change_taken_as_resolved": "17%"}}}, "atoms_in_the_cell": {"Al": 8, "O": 66, "Si": 27}, "density_g_per_cm3": 2.531, "youngs_modulus_gpa": 85.187, "mean_coordination": 4.0, "mean_bond_length_angstrom": 1.645, "formation_energy_ev_per_atom": -2.999, "static_dielectric_constant": 4.984, "refractive_index": 1.536, "tauc_gap_ev": 6.497, "bulk_modulus_gpa": 48.261, "shear_modulus_gpa": 35.323, "electronic_dielectric_constant": 2.331, "hse06_gap_between_levels_at_gamma_ev": 6.235, "failures": [], "structure_from_the_learned_potential": {"cubic_cell_side_angstrom": 11.046, "positions_angstrom": {"Al": [[2.447, 5.999, 1.774], [7.154, 2.516, 9.157], [1.961, 1.635, 4.018], [8.277, 8.229, 9.467], [3.339, 0.271, 1.633], [2.731, 2.892, 6.409], [5.48, 5.059, 2.63], [5.755, 6.622, 10.54]], "O": [[9.54, 7.13, 8.969], [10.054, 7.957, 3.228], [1.498, 9.82, 5.364], [3.534, 8.712, 9.386], [2.65, 6.413, 5.242], [5.031, 0.348, 1.923], [6.712, 2.71, 10.926], [6.86, 10.719, 3.817], [0.767, 2.44, 3.056], [10.725, 10.818, 10.218], [5.046, 3.626, 1.717], [1.646, 4.216, 6.258], [0.503, 5.769, 10.83], [4.876, 7.77, 0.417], [5.857, 3.428, 8.487], [5.208, 7.16, 4.867], [3.071, 2.306, 7.978], [6.899, 7.255, 9.54], [4.985, 8.086, 7.25], [3.122, 2.884, 4.423], [1.785, 1.278, 9.858], [0.82, 7.988, 9.255], [8.571, 3.395, 8.912], [2.385, 7.317, 0.319], [2.474, 1.725, 1.356], [5.524, 10.195, 8.663], [10.93, 8.176, 0.698], [10.573, 1.692, 8.402], [2.712, 0.099, 3.419], [9.734, 3.332, 6.518], [4.589, 3.311, 6.245], [2.238, 4.321, 1.685], [7.47, 7.593, 6.208], [8.004, 9.393, 7.959], [5.23, 5.018, 10.671], [5.391, 4.459, 4.219], [8.459, 1.439, 5.139], [9.775, 10.237, 1.655], [10.947, 4.196, 8.862], [2.238, 3.961, 9.873], [5.815, 5.626, 6.955], [5.448, 1.741, 4.192], [7.24, 1.691, 2.307], [10.14, 8.299, 6.847], [1.204, 6.696, 2.705], [8.722, 9.858, 5.412], [0.035, 5.967, 4.882], [1.952, 1.233, 5.836], [8.753, 1.121, 0.225], [0.807, 6.452, 7.277], [7.152, 5.473, 2.368], [3.975, 6.235, 2.768], [4.21, 2.442, 10.429], [7.455, 0.878, 8.769], [0.334, 3.187, 0.407], [7.151, 3.44, 6.217], [8.696, 3.568, 1.41], [0.971, 9.522, 2.745], [6.645, 11.006, 6.421], [3.243, 8.556, 3.797], [8.569, 3.868, 4.091], [3.106, 9.866, 0.709], [3.388, 10.209, 7.115], [0.968, 10.729, 7.865], [9.855, 5.501, 2.568], [8.451, 9.533, 10.577]], "Si": [[3.725, 7.069, 4.229], [0.494, 0.628, 9.119], [7.679, 0.028, 5.16], [9.401, 10.673, 0.115], [1.286, 5.724, 5.903], [8.521, 3.037, 5.467], [7.915, 2.247, 0.987], [10.655, 8.963, 2.104], [10.84, 7.429, 8.067], [8.616, 8.709, 6.526], [0.798, 7.345, 10.735], [1.955, 10.785, 6.603], [4.311, 9.293, 8.09], [5.188, 3.486, 0.134], [0.692, 4.256, 10.264], [2.847, 2.486, 9.529], [6.075, 0.832, 2.994], [3.553, 8.545, 11.011], [9.933, 3.157, 8.145], [5.893, 4.017, 7.024], [1.421, 2.922, 1.635], [8.512, 4.621, 2.643], [4.716, 3.096, 4.593], [6.892, 10.693, 7.988], [10.811, 6.498, 3.379], [5.903, 7.114, 6.337], [2.091, 9.674, 3.864]]}}, "structure_relaxed_by_dft": {"cubic_cell_side_angstrom": 11.002, "positions_angstrom": {"Al": [[2.431, 5.988, 1.763], [7.132, 2.512, 9.127], [1.932, 1.63, 3.988], [8.235, 8.178, 9.426], [3.315, 0.276, 1.624], [2.719, 2.86, 6.377], [5.45, 5.041, 2.61], [5.729, 6.584, 10.517]], "O": [[9.511, 7.094, 8.931], [10.003, 7.942, 3.255], [1.486, 9.753, 5.343], [3.53, 8.655, 9.342], [2.661, 6.384, 5.223], [5.005, 0.366, 1.898], [6.683, 2.696, 10.89], [6.832, 10.658, 3.788], [0.717, 2.446, 3.056], [10.667, 10.748, 10.174], [5.016, 3.58, 1.739], [1.641, 4.187, 6.24], [0.504, 5.752, 10.781], [4.862, 7.737, 0.437], [5.817, 3.404, 8.468], [5.214, 7.137, 4.828], [3.061, 2.263, 7.942], [6.861, 7.197, 9.492], [4.995, 8.073, 7.205], [3.103, 2.866, 4.394], [1.766, 1.255, 9.828], [0.817, 7.995, 9.234], [8.54, 3.407, 8.883], [2.371, 7.298, 0.333], [2.436, 1.721, 1.371], [5.511, 10.167, 8.644], [10.857, 8.137, 0.713], [10.525, 1.69, 8.366], [2.708, 0.102, 3.411], [9.697, 3.335, 6.48], [4.561, 3.295, 6.22], [2.21, 4.314, 1.676], [7.471, 7.54, 6.165], [7.976, 9.342, 7.921], [5.188, 4.989, 10.659], [5.37, 4.456, 4.205], [8.441, 1.434, 5.091], [9.711, 10.212, 1.664], [10.922, 4.197, 8.802], [2.245, 3.936, 9.831], [5.788, 5.601, 6.93], [5.436, 1.73, 4.189], [7.221, 1.698, 2.309], [10.128, 8.269, 6.813], [1.207, 6.688, 2.711], [8.712, 9.823, 5.382], [0.034, 5.946, 4.887], [1.926, 1.219, 5.803], [8.715, 1.122, 0.206], [0.853, 6.443, 7.269], [7.115, 5.461, 2.321], [3.963, 6.204, 2.744], [4.193, 2.393, 10.402], [7.46, 0.884, 8.723], [0.312, 3.173, 0.389], [7.115, 3.398, 6.201], [8.682, 3.564, 1.39], [0.968, 9.494, 2.722], [6.623, 10.957, 6.387], [3.248, 8.526, 3.762], [8.516, 3.877, 4.066], [3.08, 9.836, 0.695], [3.378, 10.176, 7.089], [0.944, 10.665, 7.83], [9.823, 5.497, 2.552], [8.387, 9.482, 10.538]], "Si": [[3.728, 7.04, 4.201], [0.477, 0.611, 9.082], [7.657, 0.024, 5.124], [9.344, 10.621, 0.116], [1.3, 5.7, 5.892], [8.484, 3.03, 5.431], [7.892, 2.243, 0.986], [10.592, 8.937, 2.112], [10.819, 7.41, 8.04], [8.603, 8.668, 6.488], [0.786, 7.33, 10.702], [1.938, 10.73, 6.574], [4.306, 9.259, 8.057], [5.157, 3.448, 0.155], [0.695, 4.244, 10.212], [2.837, 2.452, 9.491], [6.051, 0.827, 2.978], [3.542, 8.512, 10.969], [9.896, 3.16, 8.103], [5.861, 3.993, 7.004], [1.382, 2.922, 1.634], [8.479, 4.622, 2.616], [4.696, 3.087, 4.568], [6.878, 10.652, 7.956], [10.77, 6.485, 3.386], [5.899, 7.083, 6.302], [2.086, 9.631, 3.844]]}}, "run_times": ["melt and quench on the learned potential PET-MAD-S 1.6, 4 runs (98 to 101 atoms): 3,274 to 3,448 s each on 4 vCPUs (Intel Xeon).", "r²SCAN+rVV10 relaxation in VASP, 6 runs (98 to 101 atoms): 310 to 421 s each on 16 vCPUs (AMD EPYC, Intel Xeon).", "r²SCAN response to a field in VASP, 4 runs (101 atoms): 660 to 1,147 s each on 16 vCPUs (AMD EPYC, Intel Xeon).", "r²SCAN response to a field in VASP (again, by damped steps, as the Born charges had missed their sum rule), 2 runs (101 atoms): 1,655 to 1,709 s each on 16 vCPUs (AMD EPYC).", "r²SCAN+rVV10 force constants in VASP, 4 runs (101 atoms): 581 to 666 s each on 16 vCPUs (AMD EPYC).", "r²SCAN+rVV10 elastic constants in VASP, 6 runs (98 to 101 atoms): 578 to 1,031 s each on 16 vCPUs (AMD EPYC, Intel Xeon).", "HSE06 levels in VASP, 4 runs (101 atoms): 96 to 204 s each on 16 vCPUs (AMD EPYC, Intel Xeon).", "r²SCAN optical spectrum in VASP, 4 runs (101 atoms): 370 to 438 s each on 16 vCPUs (AMD EPYC, Intel Xeon).", "melt and quench on the learned potential PET-MAD-S 1.6 (with VASP's single points, to correct its pressure), 2 runs (101 atoms): 5,660 to 5,827 s each on 4 vCPUs (AMD EPYC)."]}